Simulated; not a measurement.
{"formula": "C13H8Cu2N3O4", "space_group": "Cc", "property": "surface energy and band edges", "of": {"face": "(0 1 0)", "terminations": ["CuCN, with O at 0.62 Å beneath it as cut", "Cu, with HO at 0.22 Å beneath it as cut"]}, "method": {"name": "r²SCAN+rVV10 on a slab", "program": "dft"}, "notes": ["The cut breaks 2.0 Cu–N (1.99 Å) and 2.0 Cu–O (1.98 Å) bonds per nm², for the two new faces together.", "The slab's two sides differ, so its energy and stress are their means, and any pair of numbers is in the order of the terminations.", "The slab is bare and stoichiometric. A learned potential (PET-OMat) chose its cut.", "The remaining notes are on the crystal's structure and ground state.", "r²SCAN binds monovalent Cu in oxides too weakly against divalent Cu and the metal, by about 0.1 eV for each Cu atom in our test against measurement. So it makes Cu₂O unstable against CuO and Cu, though the real one is stable.", "Without a U, the gap in r²SCAN+rVV10 of a compound with moments on an open d shell can be several times too narrow.", "r²SCAN+rVV10 can choose the wrong magnetic order, or give one to a crystal that really has none."], "caution": "Some of these results are doubtful; see the notes after them.", "values": {"mean_surface_energy_J_per_m2": null, "ionisation_energy_eV": null, "electron_affinity_eV": null}, "structure": {"cell": {"a": 4.783, "b": 25.173, "c": 10.656, "beta": 95.97}, "sites": [["Cu", "4a", 0, 0.1131, 0], ["Cu", "4a", 0.0248, 0.131, 0.535], ["C", "4a", 0.046, 0.1895, 0.2112], ["C", "4a", 0.1079, 0.4353, 0.3077], ["C", "4a", 0.1103, 0.4763, 0.7248], ["C", "4a", 0.1331, 0.236, 0.2731], ["C", "4a", 0.1423, 0.3716, 0.0112], ["C", "4a", 0.3355, 0.2675, 0.225], ["C", "4a", 0.351, 0.2034, 0.0601], ["C", "4a", 0.3547, 0.4671, 0.8041], ["C", "4a", 0.4343, 0.3188, 0.2868], ["C", "4a", 0.4485, 0.2501, 0.1169], ["C", "4a", 0.4621, 0.4929, 0.3837], ["C", "4a", 0.4847, 0.026, 0.7279], ["C", "4a", 0.4878, 0.067, 0.1388], ["O", "4a", 0.1093, 0.1536, 0.7368], ["O", "4a", 0.1387, 0.3951, 0.6139], ["O", "4a", 0.2301, 0.0606, 0.0981], ["O", "4a", 0.3297, 0.33, 0.3887], ["N", "4a", 0.1516, 0.174, 0.106], ["N", "4a", 0.3432, 0.4446, 0.3847], ["N", "4a", 0.3976, 0.1276, 0.507], ["H", "4a", 0.016, 0.3961, 0.3109], ["H", "4a", 0.0405, 0.2477, 0.3571], ["H", "4a", 0.1146, 0.2276, 0.579], ["H", "4a", 0.1486, 0.0012, 0.9486], ["H", "4a", 0.2931, 0.035, 0.6684], ["H", "4a", 0.437, 0.1881, 0.9773], ["H", "4a", 0.3853, 0.3357, 0.744], ["H", "4a", 0.4602, 0.4291, 0.8044]], "relaxed_in": "r²SCAN+rVV10", "starting_structure": "a measured one from the Crystallography Open Database", "slab": {"atoms": 120, "thickness_A": 25.2, "surface_cell": {"a": 4.78, "b": 10.66, "gamma": 96.0}}}, "ground_state": {"method": "r²SCAN+rVV10", "program": "dft", "energy_above_hull_meV_per_atom": 252, "magnetic_order": "antiferromagnetic", "kind_of_order_is_decided_in_this_method": false}, "notes_on_the_results": {"notes": ["Those differ slightly, which adds to the error of any difference between the runs, and can by itself fail a check.", "As cut, the slab has an electric field inside, from a polar cut or from charge that passes between its sides, and it wasn't relaxed. Another termination of this face needn't have one. Such a field tilts a slab's levels, and makes its energy depend on its thickness. So its figures are unreliable, and none is given as a value.", "The remaining notes are on the crystal's structure and ground state.", "The magnetic order is undecided, since the lowest states are too close to rank with confidence."], "on_the_method": {"known_error": "None applies, since it gives no value."}}, "run_times": {"this_property": ["The learned potential PET-OMat, first guess at the structure, which DFT may not use (60 atoms): 29 s on 4 vCPUs (AMD EPYC).", "The learned potential PET-OMat, screening and relaxations of candidate slabs, 10 runs: from 10 s (at most 96 atoms) to 23 min (at most 200 atoms, 9 faces) on 16 vCPUs, summing to 61 min.", "r²SCAN+rVV10 single point, 21 runs (spin-polarised): from 41 s (60 atoms, 20 k-points) to 30 min (120 atoms, 60 k-points, cell with vacuum) on 16 vCPUs (Intel Xeon), summing to 3.8 h.", "r²SCAN+rVV10 single point, 3 runs (300 atoms, spin-polarised, cell with vacuum): from 24 min (25 k-points) to 44 min (24 k-points) on 32 vCPUs (Intel Xeon), summing to 92 min.", "r²SCAN+rVV10 single point, 2 runs (spin-polarised, cell with vacuum): 63 min (180 atoms, 48 k-points) and 5.6 h (300 atoms, 25 k-points) on 32 vCPUs (Intel Xeon).", "r²SCAN+rVV10 single point, with its SCF unconverged, 2 runs (300 atoms, 4 k-points, spin-polarised, cell with vacuum): 60 min to 2.8 h each on 32 vCPUs (Intel Xeon).", "r²SCAN+rVV10 single point, out of memory (300 atoms, 4 k-points, spin-polarised, cell with vacuum): 2 s on 32 vCPUs (Intel Xeon).", "r²SCAN+rVV10 single point with band energies (60 atoms, 15 k-points, bands at 1 k-point, spin-polarised): 43 s on 16 vCPUs (Intel Xeon).", "HSE06 single point with band energies (60 atoms, 15 k-points, bands at 1 k-point, spin-polarised): 2.0 min on 32 vCPUs (Intel Xeon).", "Together these used 462 vCPU-hours.", "These runs were for 9 cuts of its faces together."]}}